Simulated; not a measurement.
{"formula": "CsRbAgCl3", "space_group": "P2_1/m", "property": "effective masses", "method": {"name": "r²SCAN+rVV10 without spin–orbit coupling or phonons, as the bare bands' conductivity masses, averaged over each edge's carriers at 300 K", "program": "The DFT code and BoltzTraP2 26.3.1", "known_error": "We have no test on bands as narrow as its holes', whose masses depend strongly on the functional, and whose real carriers often hop as small polarons, while in our tests the electrons' masses of 12 semiconductors were 8% off HSE06's."}, "notes": ["A carrier's mass is the harmonic mean over directions.", "The distance to the next band is the least at one k-point, among the states within 0.1 eV of the edge.", "Values are capped at 50 mₑ. A heavier mass is only rough, and the interpolation's noise can make it far too light.", "Coordinates of k are in the reciprocal axes of the conventional cell.", "The remaining notes are on the crystal's structure and ground state.", "r²SCAN+rVV10 puts Cu's and Ag's filled d levels too high, so such a compound's gap is typically 1 to 2 eV too narrow, and can close."], "caution": "Some of these results are doubtful; see the notes after them.", "values": {"electron_mass_mₑ": 0.75, "electron_masses_by_direction_mₑ": {"along b": 0.5, "along c": 0.73, "normal to the bc plane": 1.6}, "electron_density_of_states_mass_mₑ": 0.78, "effective_density_of_conduction_states_at_300_K_per_cm3": 1.7e+19, "conduction_bottom_at": "Γ", "distance_to_the_next_conduction_band_eV": 1.58, "hole_mass_mₑ": 5.3, "hole_masses_by_direction_mₑ": {"along b": 1.8, "at 4° from the normal to the ab plane": "over 50", "at 4° from a": "over 50"}, "hole_density_of_states_mass_mₑ": 9.1, "effective_density_of_valence_states_at_300_K_per_cm3": 6.9e+20, "valence_top_at": "Γ", "distance_to_the_next_valence_band_eV": 0.0}, "structure": {"cell": {"a": 9.909, "b": 4.435, "c": 9.843, "beta": 100.44}, "sites": [["Cs", "2e", 0.1739, 0.25, 0.2104], ["Rb", "2e", 0.6469, 0.25, 0.1674], ["Ag", "2e", 0.0848, 0.25, 0.5901], ["Cl", "2e", 0.108, 0.25, 0.8491], ["Cl", "2e", 0.5842, 0.25, 0.8368], ["Cl", "2e", 0.8142, 0.25, 0.4957]], "relaxed_in": "r²SCAN+rVV10", "starting_structure": "a calculated one from the Alexandria database"}, "ground_state": {"method": "r²SCAN+rVV10", "program": "dft", "energy_above_hull_meV_per_atom": 55, "magnetic_order": "none"}, "notes_on_the_results": {"notes": ["Holes, whose edge lies at Γ: 1.83 mₑ along b, 55 at 4° from the normal to the ab plane and 240 at 4° from a, with a harmonic mean of 5.26. Their density-of-states mass, with all bands and valleys, is 9.07 mₑ. At the edge's own wavevector, the next band lies 0.04 eV lower. Among the states within 0.1 eV of the edge, that vertical distance falls to zero.", "With spin–orbit coupling the valence top is at the zone-boundary point k = (0.5, 0, −0.5), so the holes' masses may differ from these."]}, "run_times": {"this_property": ["r²SCAN+rVV10 single point with band energies, 5 runs (12 atoms, 30 k-points): from 11 s (bands at 320 k-points) to 35 s (bands at 258 k-points) on 16 vCPUs, summing to 98 s.", "BoltzTraP2, band interpolation and Boltzmann transport (12 atoms, 11 bands, 412 irreducible k-points): 5 s on 4 vCPUs (AMD EPYC).", "Together these used 26 vCPU-minutes."]}}